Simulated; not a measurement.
{"formula": "Tl2HgNpBr8", "space_group": "P2/m", "property": "magnetic ground state among collinear orders", "method": {"name": "r²SCAN+U (U = 1 eV on Np)", "program": "dft", "known_error": "Our tests don't give its error for the magnetic order of a compound of Np or Pu, and it can choose the wrong order, or give one to a crystal that really has none."}, "notes": ["The moments are spins alone, and a site's is that within a sphere whose radius is about 0.4 of its atom's shortest bond.", "A label such as Br3 counts that element's sites, in the structure's order.", "The values with spin–orbit coupling rest on a further run, with no atom moved and the spins started along c. All the others leave it out. A small change in an actinide's spin doesn't show that the coupling matters little.", "The moments on neptunium are the spins alone, without the orbital moment, which opposes the spin and is usually as large or larger. The real moments on neptunium, and their order, may be quite different, or they may vanish."], "caution": "Some of these results are doubtful; see the notes after them.", "structure": {"cell": {"a": 6.965, "b": 9.418, "c": 7.095, "beta": 94.05}, "sites": [["Tl", "2i", 0, 0.2483, 0], ["Hg", "1g", 0.5, 0, 0.5], ["Np", "1h", 0.5, 0.5, 0.5], ["Br", "2m", 0.3068, 0, 0.1962], ["Br", "2n", 0.2766, 0.5, 0.1579], ["Br", "4o", 0.2688, 0.2878, 0.6332]], "relaxed_in": "r²SCAN+U (U = 1 eV on Np)", "starting_structure": "a calculated one from the Alexandria database"}, "values": {"magnetic_order": "ferromagnetic", "kind_of_order_is_decided_in_this_method": false, "net_moment_μB_per_formula_unit": 3.0, "magnetisation_T": 0.075, "site_moments_μB": {"Np": 3.0, "Br3": -0.03}, "with_spin_orbit": {"sizes_of_spin_moments_μB": {"Np": 2.84}, "net_spin_moment_μB_per_formula_unit": 2.88}, "without_it_on_the_same_k_points": {"sizes_of_spin_moments_μB": {"Np": 3.0}, "net_spin_moment_μB_per_formula_unit": 3.0}, "list_of_orders": [{"order": "spins opposed in none of the Np–Np pairs at 6.96 Å, all at 7.09 Å and all at 9.42 Å", "energy_meV_per_magnetic_atom": -0.1}, {"order": "spins opposed in none of the Np–Np pairs at 6.96 Å, all at 7.09 Å and none at 9.42 Å", "energy_meV_per_magnetic_atom": -0.1}, {"order": "spins opposed in all of the Np–Np pairs at 6.96 Å, none at 7.09 Å and all at 9.42 Å", "energy_meV_per_magnetic_atom": -0.1}, {"order": "spins opposed in all of the Np–Np pairs at 6.96 Å, none at 7.09 Å and none at 9.42 Å", "energy_meV_per_magnetic_atom": -0.1}, {"order": "parallel spins", "energy_meV_per_magnetic_atom": 0}]}, "ground_state": {"method": "r²SCAN+U", "program": "dft", "energy_above_hull_meV_per_atom": 45}, "notes_on_the_results": {"notes": ["By their coarse meshes of k-points, the list's energies can be several meV off.", "The lowest orders that were compared lie within 1 meV per magnetic atom of each other, so in this method the crystal would order only below about 10 K, if at all, unless other pairs of spins couple more strongly.", "The magnetic order is undecided, since the lowest states are too close to rank with confidence. One of them has opposed spins and no net moment, and the values are for another.", "No state is clearly lower than this one, of those found from nine collinear starts. The list's distances and energies, per Np, are from rougher runs with fewer k-points, on the structure relaxed from parallel spins. With the full k-points, and relaxed only where that promised a gain, the best other state lies 0.2 meV per Np lower. That is so slight that parallel spins are shown by convention. In the rougher runs, an opposed order at 0.0 meV per Np has a gap in r²SCAN+U that is 0.06 eV wider than parallel spins'. The list leaves out further states, from 0.0 up.", "The electrons with a U may settle in several states, and this is the lowest that a search found in this cell."]}}